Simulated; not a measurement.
{"formula": "CoTeO4", "space_group": "P2/m", "property": "magnetic ordering temperature, exchange couplings and magnons", "method": {"name": "r²SCAN+U+rVV10 (U = 2.3 eV on Co) fit to collinear orders' energies, with a classical Monte Carlo", "program": "The DFT code and UppASD 6.0.2", "known_error": "On oxides and fluorides with a U it was mostly too low, and came within a quarter of the measured ordering temperature for 7 of 9 in our first test but only 1 of 11 in a second, where it gave 0.1 to 2 times the measured one, and it was far too high for a ferromagnetic iodide."}, "notes": ["The couplings are from the energies of collinear orders, with the relaxed crystal held. 20 runs were made, in cells of up to 24 atoms. The k-meshes have 36 to 72 points.", "The magnons are from linear spin-wave theory without anisotropy.", "The Curie–Weiss temperature is much rougher than an ordering temperature, and can have the wrong sign where couplings compete.", "A coupling's neighbours are the number of such pairs that an atom of its first site has, on average.", "With the same couplings, quantum spins S would have mean-field and Curie–Weiss temperatures (S + 1)/S times as large as these classical ones.", "With a U the couplings and magnons may still be too strong. Classical spins order too low, which can hide that in the temperature.", "The values leave out spin–orbit coupling.", "The remaining notes are on the crystal's structure and ground state.", "In our tests on oxides, the gap in r²SCAN with a U missed measured ones by 0.5 eV on average, and was about as often too wide as too narrow.", "r²SCAN+U+rVV10 can choose the wrong magnetic order, or give one to a crystal that really has none."], "caution": "The crystal's structure or ground state is in some doubt; see the notes after the results.", "structure": {"cell": {"a": 4.703, "b": 3.059, "c": 5.464, "beta": 113.61}, "sites": [["Co", "1a", 0, 0, 0], ["Te", "1f", 0, 0.5, 0.5], ["O", "2m", 0.2501, 0, 0.7181], ["O", "2n", 0.197, 0.5, 0.2611]], "relaxed_in": "r²SCAN+U+rVV10 (U = 2.3 eV on Co)", "starting_structure": "a calculated one from the Alexandria database"}, "values": {"neel_temperature_K": 23, "mean_field_temperature_K": 42, "curie_weiss_temperature_K": 7.6, "model_keeps_the_order": true, "magnon_bandwidth_meV": 13, "fastest_magnon_speed_km_per_s": 2.4, "slowest_magnon_speed_km_per_s": 0.39, "mean_spins_with_what_they_induce_μB": {"Co": 3.0}, "chief_couplings": [{"pair": "Co–Co", "distance_Å": 3.06, "neighbours": 2, "spins": "parallel", "J_meV": 3.59}, {"pair": "Co–Co", "distance_Å": 4.7, "neighbours": 2, "spins": "parallel", "J_meV": 0.02}, {"pair": "Co–Co", "distance_Å": 5.46, "neighbours": 2, "spins": "opposed", "J_meV": -0.31}, {"pair": "Co–Co", "distance_Å": 5.61, "neighbours": 2, "spins": "opposed", "J_meV": -0.16}, {"pair": "Co–Co", "distance_Å": 5.61, "neighbours": 4, "spins": "parallel", "J_meV": -0.04}, {"pair": "Co–Co", "distance_Å": 6.12, "neighbours": 2, "spins": "parallel", "J_meV": -0.33}, {"pair": "Co–Co", "distance_Å": 6.26, "neighbours": 4, "spins": "opposed", "J_meV": -0.87}]}, "ground_state": {"method": "r²SCAN+U+rVV10", "program": "dft", "energy_above_hull_meV_per_atom": 154, "magnetic_order": "antiferromagnetic"}, "notes_on_the_results": {"notes": ["They are fitted to E = −Σ J e·e over pairs of unit vectors, so a positive J favours parallel spins. There are 7 couplings, out to 6.3 Å, which take in those of longer bonds. The fit misses the energies by 0.01 meV per spin, where those energies span 11 meV per spin.", "All of one atom's couplings add up to: Co +10.8 meV. In such a sum each counts as positive where it favours this order. In the model, parallel spins lie 4.4 meV per spin above this order, with the structure held.", "In the model this order is stable against every small turn, so no spiral, canting or other order lies lower.", "The remaining notes are on the crystal's structure and ground state.", "The crystal lies 154 meV per atom above another structure of this formula, one from the Materials Project in space group P2_1/c."]}, "run_times": {"this_property": ["r²SCAN+U+rVV10 single point, 14 runs (12 atoms, spin-polarised): from 15 s (70 k-points) to 25 s (60 k-points) on 4 vCPUs (Intel Xeon), summing to 4.3 min.", "r²SCAN+U+rVV10 single point, 6 runs (24 atoms, 36 k-points, spin-polarised): 6 to 10 s each on 16 vCPUs (AMD EPYC), summing to 44 s.", "UppASD, classical Heisenberg Monte Carlo temperature scan with the model's ground state and spin waves (2 spins and 18 couplings per cell, supercells of some thousands of spins): 18 s on 16 vCPUs (AMD EPYC).", "Together these used 34 vCPU-minutes."]}}